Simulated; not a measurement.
{"formula": "Ba2SrMoO6", "space_group": "C2/m", "property": "dielectric response", "method": {"name": "r²SCAN perturbation theory, at 0 K", "program": "dft", "known_error": "In our tests against measurements, in r²SCAN, electronic permittivities under 5, in transition metals' compounds, were typically 10% off (4 crystals), and static ones from 20 to 40 were 16% off (20, mostly measured at room temperature)."}, "notes": ["The indices and the reflectance, at normal incidence, hold well below the gap and above the vibrations, and the polarisability is by Clausius and Mossotti's relation. A single permittivity is a mean over directions, and the single index and the reflectance follow from the mean electronic permittivity. The principal indices are listed lowest first, and the birefringence is their spread.", "Tensors have x along a and y in the plane of a and b, and a Born tensor is that of the atom at its site's listed position, with a row for each direction of the field. An element's sites are numbered in the structure's order.", "The listed frequencies are harmonic, at Γ and transverse, with each degenerate set given once. Stability away from Γ wasn't calculated.", "The remaining notes are on the crystal's structure and ground state.", "The gap in r²SCAN is typically 20 to 30% too narrow, by our tests."], "values": {"static_permittivity": 29.0, "electronic_permittivity": 4.36, "ionic_permittivity": 24.6, "refractive_index": 2.09, "principal_refractive_indices": [2.084, 2.086, 2.09], "birefringence": 0.006, "reflectance_below_the_gap": 0.124, "electronic_polarisability_Å3_per_formula_unit": 19.9, "static_permittivity_tensor": [[28.7, 0, 2.1], [0, 37.1, 0], [2.1, 0, 21.2]], "electronic_permittivity_tensor": [[4.36, 0, -0.01], [0, 4.34, 0], [-0.01, 0, 4.36]], "born_charges_e": [{"site": "Ba", "mean": 2.73, "tensor": [[2.7, 0, 0.02], [0, 2.74, 0], [-0.21, 0, 2.76]]}, {"site": "Sr", "mean": 3.2, "tensor": [[3.14, 0, -0.33], [0, 3.11, 0], [0.29, 0, 3.33]]}, {"site": "Mo", "mean": 7.23, "tensor": [[7.39, 0, -0.2], [0, 7.2, 0], [0.32, 0, 7.11]]}, {"site": "O1", "mean": -2.65, "tensor": [[-2.88, 0, -1.2], [0, -1.7, 0], [-1.28, 0, -3.37]]}, {"site": "O2", "mean": -2.65, "tensor": [[-2.54, 0.96, 0.72], [0.97, -3.1, -0.79], [0.59, -0.76, -2.31]]}], "infrared_active_frequencies_cm-1": [89, 108, 127, 154, 168, 170, 193, 213, 255, 308, 320, 326, 525, 527, 543], "permittivity_that_each_adds": [6.97, 4.18, 1.32, 0.67, 2.29, 1.24, 2.26, 0.36, 0.03, 1.01, 1.14, 1.25, 0.67, 0.68, 0.58], "other_optical_frequencies_cm-1": [59, 75, 98, 107, 108, 190, 392, 399, 415, 537, 537, 782], "highest_polar_longitudinal_frequency_cm-1": 701}, "structure": {"cell": {"a": 10.422, "b": 6.023, "c": 6.133, "beta": 124.99}, "sites": [["Ba", "4i", 0.2476, 0, 0.7404], ["Sr", "2a", 0, 0, 0], ["Mo", "2d", 0, 0.5, 0.5], ["O", "4i", 0.2818, 0, 0.209], ["O", "8j", 0.0407, 0.2747, 0.3238]], "relaxed_in": "r²SCAN", "starting_structure": "a calculated one from the Alexandria database"}, "ground_state": {"method": "r²SCAN", "program": "dft", "energy_above_hull_meV_per_atom": 0, "magnetic_order": "none"}, "notes_on_the_results": {"notes": ["Of the 24.6 that the ions add to the mean permittivity, 6.97 comes from the vibration at 89 cm⁻¹ (kinetic energy 43% O, 41% Ba and 12% Mo), 4.18 from that at 108 cm⁻¹ (48% Ba, 30% O and 14% Mo) and 2.29 from that at 168 cm⁻¹ (66% Sr and 30% O). The polar vibrations' mean frequency, weighted by what each adds and taken over inverse squares, is 125 cm⁻¹.", "The lowest optical vibration's kinetic energy is 77% O and 23% Ba, and the highest one's 100% O.", "The structure's symmetry forbids piezoelectricity."]}, "run_times": {"this_property": ["r²SCAN DFPT Γ-point phonons, permittivity and Born charges with their ground state (10 atoms, 105 k-points, further k-points of its own for the field's response): 23 s on 16 vCPUs (AMD EPYC)."]}}